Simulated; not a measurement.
{"formula": "ZnFeP2O7", "space_group": "P-1", "property": "effective masses", "method": {"name": "r²SCAN+U without spin–orbit coupling or phonons, as the bare bands' conductivity masses, averaged over each edge's carriers at 300 K", "program": "The DFT code and BoltzTraP2 26.3.1"}, "notes": ["A carrier's mass is the harmonic mean over directions.", "The distance to the next band is the least at one k-point, among the states within 0.1 eV of the edge.", "The moments are held in their order, which a real crystal may have lost at 300 K. Another order, even of nearly the same energy, can halve or double a heavy mass.", "Values are capped at 50 mₑ. A heavier mass is only rough, and the interpolation's noise can make it far too light.", "These masses can depend strongly on the U, and with the same U two codes differed by a quarter in one of our tests. Real carriers in such a crystal may hop as small polarons, which are left out.", "The remaining notes are on the crystal's structure and ground state.", "In our tests on oxides, the gap in r²SCAN with a U missed measured ones by 0.5 eV on average, and was about as often too wide as too narrow.", "r²SCAN+U can choose the wrong magnetic order, or give one to a crystal that really has none."], "caution": "Some of these results are doubtful; see the notes after them.", "structure": {"cell": {"a": 6.124, "b": 6.726, "c": 7.044, "alpha": 77.05, "beta": 64.69, "gamma": 79.52}, "sites": [["Zn", "2i", 0.192, 0.1667, 0.3827], ["Fe", "2i", 0.4102, 0.306, 0.695], ["P", "2i", 0.1443, 0.6333, 0.1944], ["P", "2i", 0.2667, 0.8194, 0.7432], ["O", "2i", 0.0912, 0.9295, 0.6426], ["O", "2i", 0.1121, 0.3349, 0.6295], ["O", "2i", 0.0965, 0.7544, 0.9869], ["O", "2i", 0.22, 0.4125, 0.1636], ["O", "2i", 0.3222, 0.7445, 0.2158], ["O", "2i", 0.4005, 0.6292, 0.6464], ["O", "2i", 0.4481, 0.9595, 0.7254]], "relaxed_in": "r²SCAN+U (U = 2.5 eV on Fe)", "starting_structure": "a calculated one from the Materials Project"}, "values": {"electron_mass_mₑ": 0.61, "electron_masses_by_direction_mₑ": {"at 17° from [01−1]": 0.54, "at 7° from [1−1−1]": 0.6, "at 14° from a": 0.71}, "electron_density_of_states_mass_mₑ": 0.59, "effective_density_of_conduction_states_at_300_K_per_cm3": 1.1e+19, "distance_to_the_next_conduction_band_of_its_spin_eV": 0.32, "hole_mass_mₑ": "over 50", "hole_masses_by_direction_mₑ": {"at 15° from the normal to the ac plane": "over 50", "at 15° from [10−1]": "over 50", "at 7° from [101]": "over 50"}, "hole_density_of_states_mass_mₑ": 26, "effective_density_of_valence_states_at_300_K_per_cm3": 3.3e+21, "distance_to_the_next_valence_band_of_its_spin_eV": 0.23}, "ground_state": {"method": "r²SCAN+U", "program": "dft", "energy_above_hull_meV_per_atom": 20, "magnetic_order": "antiferromagnetic"}, "notes_on_the_results": {"notes": ["Holes: 1500 mₑ at 15° from the normal to the ac plane, 1800 at 15° from [10−1] and 5100 at 7° from [101], with a harmonic mean of 2100. Their density-of-states mass, with all bands and valleys, is 26.1 mₑ. At the edge's own wavevector, the next band of its spin lies 0.25 eV lower. Among the states within 0.1 eV of the edge, that vertical distance falls to about 0.23 eV.", "The magnetic cell is twice as large as the crystal's primitive cell. That folds the bands, so the next band can be the same one, brought from another wavevector.", "The remaining notes are on the crystal's structure and ground state.", "Another structure of this formula, one from the Materials Project in space group P2_1/c, lies 18 meV per atom below the crystal."], "on_the_method": {"known_error": "We have no test on magnets or on bands as narrow as its holes', whose masses depend strongly on the functional and the U, and whose real carriers often hop as small polarons."}}, "run_times": {"this_property": ["r²SCAN+U single point with band energies, 6 runs (44 atoms, 90 k-points, spin-polarised): from 57 s (bands at 1 k-point) to 3.4 min (bands at 320 k-points) on 16 vCPUs (AMD EPYC), summing to 15 min.", "BoltzTraP2, band interpolation and Boltzmann transport (44 atoms, 8 bands, 402 irreducible k-points): 6 s on 4 vCPUs (AMD EPYC).", "Together these used 3.9 vCPU-hours."]}}